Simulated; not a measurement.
{"step": "Ru(Me-amd)2(CO)2* + H* → Ru(Me-amd)(CO)2* + HMe-amd*", "covered_by": "H*, 20 in the cell, or 11.8 a nm²", "abbreviations": {"HMe-amd": "N,N'-dimethylacetamidine, C4H10N2", "Me-amd": "N,N'-dimethylacetamidinate, C4H9N2"}, "face": "Ru(10-15)", "about": "Part of a network of reactions for the thermal atomic layer deposition of Ru on itself. The slab was cut from the crystal at rev-vdW-DF2's lattice (a = 2.711, c = 4.276 Å), and is 7.2 Å thick, with its lowest 50% of atoms held. It has narrow (0001) terraces, between steps of both close-packed sorts. In rev-vdW-DF2's tests of this slab with Cl, CO and an adatom, a finer k-mesh than the energies' moved an energy of adsorption by up to 0.01 eV (0.6%), a wider cell (where the site was the same) by 0.01 eV (0.6%), and more held layers by 0.13 eV (7.0%), where the percentages are of those energies' mean size.", "method": "Plane-wave PAW DFT in our DFT code. rev-vdW-DF2 made the structures and vibrations, from starts that learned potentials proposed, and r²SCAN+rVV10, optB88-vdW and RPBE are single points on those structures. optB88-vdW is close kin to rev-vdW-DF2, so their agreement shows little. RPBE has no dispersion, so it binds large fragments too weakly, to the slab and to each other. A star marks what is adsorbed. Energies are electronic, with no zero-point energy unless they say so. PET-MAD ran with D3 dispersion. The slab is Ru100, with its lowest 50 atoms held, in a cell of 1.69 nm² by 25 Å, with a dipole correction. Its k-mesh is 2×2 shifted for structures and 2×2 shifted for energies, which are extrapolated from a Gaussian smearing of 0.2 eV. Each energy had a search for lower electronic states. rev-vdW-DF2's also tested for a magnet, and the other methods have spin only where it found one. In a bond or a structure the slab's atoms are marked (s) and the layer's (l), and z is from the slab's highest atom under the layer alone. Atoms count as bonded within 1.22 times the sum of their covalent radii plus 0.1 Å, and hollows of different stacking aren't told apart. Wavenumbers are with the slab held still, so by the reduced mass the stretch of a bond to one of its atoms is too low, by up to about half where that atom is much the lighter. The layer is held still too, so the stretch of a heavy atom's bond to one of its light atoms can be several times too low. The layer's copies are spectators, and whatever the equation names is added to them. Every structure has that same count, which stay whole on the slab but are arranged anew, and its energy is taken against the layer alone, as its own search arranged it, which needn't be the lowest way. What is added can squeeze the spectators into the rest of a small cell, which can cost more than on a wide face at this coverage. Only a metal atom that is added, bare or in a complex, may bond to spectators, and not if one of its ligands is their like. Any other bond to one counts as another species, and so as another step. Whether such a layer would form, or last at a process's temperature, isn't tested here. Each reactant and product is at its lowest found, in a cell of its own with the whole layer. But Ru(Me-amd)2(CO)2* was sought by landing the free molecule, so a lower form may lie behind a barrier. A path may pass through such a form, and the values still count from the given one.", "the_layer_alone_in_rev-vdW-DF2": {"copies_by_their_bonds": {"H to 3 Ru": 10, "H to 2 Ru": 10}}, "search": "The learned potential PET-MAD began 64 scans, and refined the lowest. Another search began from a low pose of Ru(Me-amd)2(CO)2* that DFT had relaxed. DFT tried only the lowest few paths, and a lower one may exist. Moves between sites, of the spectators too, are taken to be faster than the step.", "known_errors": ["Against 15 barriers of small molecules on Ru, Rh, Ir and NiAl, derived from measurements (three are those of functionals that match molecular beams, one of them RPBE), the mean absolute error was 0.41 eV (46% of the mean size) in rev-vdW-DF2, 0.50 (55%) in r²SCAN+rVV10, 0.35 (39%) in optB88-vdW and 0.16 (18%) in RPBE. On average rev-vdW-DF2 put the 7 from the gas 0.56 eV (77%) too low, the 5 splittings on the surface 0.29 eV (31%) too low and the 3 recombinations 0.28 eV (22%) too high. In rev-vdW-DF2, 29 differences between them of over 0.2 eV (0.87 on average) were 58% off, and 86% had the right sign. So rev-vdW-DF2 missed our pass mark (0.2 eV and 25%, with differences under 50% off and 85% right in sign). RPBE met it. Trends between faces are barely tested. No measured case had a halogen, a precursor or a large ligand, or was on Mo or a silicide.", "In all 26 whole reactions that were checked against tabulated enthalpies (of metal halides, carbonyls and RuO₄), all four methods put the way from the gaseous precursor to the film too far uphill, by a mean 1.6 to 1.9 eV a molecule (47% to 57% of the mean size). Their spread doesn't show this error, and how it's shared among the steps is unknown.", "That check is of clean faces. Among spectators only two values were checked, water's binding among O on Ru and CO's barrier to burning among O on Rh (with 0.44 of a layer, against the measured 0.5), and the mean absolute error was 0.18 eV (20% of the mean size) in rev-vdW-DF2, 0.33 (37%) in r²SCAN+rVV10, 0.18 (21%) in optB88-vdW and 0.27 (30%) in RPBE. These are too few for a pass.", "A lower arrangement may exist. A fragment that is no step's reactant has seldom had such a start.", "Of 161 random states and tops on covered faces, a search twice as long from another seed found one lower by over 0.1 eV for 29 (18%), by 1.12 eV at most, and only a higher one for 25. It found one for 1 of the 2 that had none.", "In 14 random cases with no spin in the narrower cells, VASP's r²SCAN+rVV10 gave the saddles' heights over their two ends within 0.008 eV of this program's on average (1.0% of their mean size), and 0.04 eV at worst."], "outcome": "The top is a saddle that was converged on DFT's forces, with a negative curvature along its mode. DFT relaxations from its two sides gave the structures before and after it. Those could stop at 0.05 eV/Å, so either may be a shelf and no true minimum. It's the highest point of a path of several stages, not all of which DFT followed.", "top_above_the_reactants_eV": {"covered": {"rev-vdW-DF2": 1.64, "r²SCAN+rVV10": 1.9, "optB88-vdW": 1.3, "RPBE": 1.2, "range": "0.70 eV, 46% of their mean size (0.60 eV without RPBE)"}}, "rates": {"about": "By transition-state theory, at kT/h over the highest in free energy of the top and the two sides, with no tunnelling, diffusion or count of equivalent paths. Where two fragments meet, a constant is per site, and is to be multiplied by both coverages. The adsorbate's atoms vibrate harmonically on a rigid slab, with imaginary modes and those under 50 cm⁻¹ raised to that, which understates the entropy of what is loosely bound. They leave out the layer's own vibrations and the entropy of its arrangements. The products apart have no energy here, so no rise to them is counted.", "°C": [200, 300, 400], "forward": {"rev-vdW-DF2_zero_point_change_to_the_top_eV": -0.06, "rev-vdW-DF2_prefactor_over_the_top_at_300_°C_per_s": "8.6e+13", "log10_rate_constant_per_s": {"rev-vdW-DF2": [-3.0, 0.0, 2.1], "r²SCAN+rVV10": [-5.8, -2.3, 0.2], "optB88-vdW": [0.7, 3.1, 4.7], "RPBE": [1.7, 3.9, 5.5], "range": [7.5, 6.2, 5.3], "range_without_RPBE": [6.5, 5.4, 4.5]}}}, "in_rev-vdW-DF2": {"apart": {"Ru(Me-amd)2(CO)2*": "Ru to 2 Ru; N to 1 Ru (×3); C to 1 Ru (×2); N to 2 Ru; C to 2 Ru; O to 1 Ru", "H*": "H to 2 Ru"}, "along_the_path": {"before": {"eV_against_the_top_on_the_structures_mesh": -0.59, "parting_Ru1–N21_Å": 2.16, "forming_N21–H36_Å": 2.31, "bonded": "Ru to 1 Ru; N to 1 Ru (×2); C to 1 Ru (×2); N to 2 Ru; O to 1 Ru; H to 3 Ru"}, "top": {"eV_against_the_top_on_the_structures_mesh": 0.0, "parting_Ru1–N21_Å": 2.26, "forming_N21–H36_Å": 1.45, "bonded": "Ru to 1 Ru; N to 1 Ru (×2); C to 1 Ru (×2); N to 2 Ru; O to 1 Ru; H to 1 Ru"}, "after": {"eV_against_the_top_on_the_structures_mesh": -0.37, "parting_Ru1–N21_Å": 2.28, "forming_N21–H36_Å": 1.06, "bonded": "Ru to 1 Ru; N to 1 Ru (×3); C to 1 Ru (×2); O to 1 Ru"}}, "at_the_top": {"bonds_to_the_slab_Å": {"Ru1–Ru(s)": [3.04], "N6–Ru(s)": [2.09], "C7–Ru(s)": [2.13], "N12–Ru(s)": [2.05], "N27–Ru(s)": [2.14, 2.4], "C32–Ru(s)": [2.07], "O33–Ru(s)": [2.26], "H36–Ru(s)": [1.94]}, "own_bonds_Å": {"Ru1–N6": 2.07, "C2–N6": 1.46, "N6–C7": 1.41, "C7–C8": 1.5, "Ru1–N12": 2.39, "C7–N12": 1.44, "N12–C13": 1.47, "Ru1–N21": 2.26, "C17–N21": 1.47, "N21–C22": 1.38, "C22–C23": 1.5, "C22–N27": 1.34, "N27–C28": 1.48, "Ru1–C32": 1.95, "C32–O33": 1.24, "Ru1–C34": 1.83, "C34–O35": 1.17}, "bader_charge_e": -0.7, "bader_charges_e": {"Ru1": 0.85, "C2": 0.32, "N6": -1.0, "C7": 0.59, "C8": 0.03, "N12": -0.99, "C13": 0.32, "C17": 0.3, "N21": -1.0, "C22": 0.92, "C23": 0.02, "N27": -1.09, "C28": 0.3, "C32": 0.52, "O33": -1.1, "C34": 0.89, "O35": -1.13}, "work_function_eV": {"the_layer_alone": 5.53, "with_it": 4.14}, "wavenumbers_cm-1": "1224i 49 60 77 89 93 106 111 116 123 149 158 165 168 175 194 201 211 229 234 241 244 280 284 287 290 295 327 333 353 360 373 402 421 432 449 481 497 509 516 523 542 549 580 626 628 744 770 867 892 917 985 993 1007 1015 1016 1074 1080 1082 1094 1097 1099 1103 1114 1126 1131 1211 1294 1300 1342 1355 1364 1388 1390 1397 1404 1410 1415 1420 1424 1429 1431 1438 1439 1442 1447 1450 1456 1464 1914 2877 2910 2919 2924 2926 2934 2944 2971 2991 2993 3007 3019 3021 3022 3039 3051 3053 3079", "to_the_nearest_spectators_Å": ["H20–H(l) 1.85", "H29–H(l) 2.10", "H5–H(l) 2.38"]}}, "notes": ["Some of the clean face's values are from a cell of another width.", "The clean face's top is no saddle.", "The two faces' tops are bound in unlike ways, so their difference includes a change of path."], "doubts": ["Some of these results are doubtful; see the notes after them."], "notes_on_the_results": {"doubts": ["In rev-vdW-DF2 2 of 6 starts of Ru(Me-amd)2(CO)2* didn't stay as they were. The lowest of those became Ru(Me-amd)(CO)2* + Me-amd*, 0.37 eV below the given state, which may be short-lived.", "In rev-vdW-DF2 1 of 4 starts of Ru(Me-amd)2(CO)2* on the clean face didn't stay as they were. The lowest of those became Ru(Me-amd)(CO)2* + Me-amd*, 0.19 eV below the given state, which may be short-lived.", "Past the top the new bond has formed, but the products are still joined. DFT didn't follow the rest of the way, so the barrier may be too low."]}, "run_times": ["a search for a fragment's layers with the learned potential PET-MAD (140 atoms): 1,670 s on 16 vCPUs (AMD EPYC).", "anneals by molecular dynamics, and relaxations with a learned potential, and not DFT (120 atoms): 63 s on one shared H100.", "relaxations with a learned potential, and not DFT (120 atoms): 1 s on one shared H100.", "rev-vdW-DF2 relaxation of a slab in our DFT code, 4 runs (120 atoms): 158 to 213 s each on 16 vCPUs (AMD EPYC).", "rev-vdW-DF2 single point on a slab in our DFT code, with a search for lower electronic states, 4 runs (120 to 156 atoms): 68 to 840 s each on 16 vCPUs (AMD EPYC).", "a search for a fragment's poses with the learned potential PET-MAD (135 atoms): 2,408 s on 16 vCPUs (AMD EPYC).", "a search for a step's saddles with the learned potential PET-MAD, 3 runs (136 to 156 atoms): 5,965 to 7,284 s each on 16 vCPUs (AMD EPYC, Intel Xeon).", "a search for a fragment's poses among spectators with the learned potential PET-MAD (155 atoms): 2,841 s on 16 vCPUs (Intel Xeon).", "rev-vdW-DF2 search for a saddle and its ends in our DFT code, with the learned potential PET-MAD choosing the steps, 2 runs (156 atoms): 3,219 to 6,120 s each on 16 vCPUs (AMD EPYC, Intel Xeon).", "r²SCAN+rVV10 single point on a slab in our DFT code, with a search for lower electronic states, 2 runs (120 to 156 atoms): 320 to 395 s each on 16 vCPUs (AMD EPYC).", "optB88-vdW single point on a slab in our DFT code, with a search for lower electronic states, 2 runs (120 to 156 atoms): 85 to 121 s each on 16 vCPUs (AMD EPYC, Intel Xeon).", "RPBE single point on a slab in our DFT code, with a search for lower electronic states, 2 runs (120 to 156 atoms): 63 s each on 16 vCPUs (AMD EPYC).", "rev-vdW-DF2 force constants of an adsorbate by finite differences in our DFT code, 6 runs (156 atoms): 1,373 to 1,918 s each on 16 vCPUs (AMD EPYC, Intel Xeon)."]}